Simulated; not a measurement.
{"formula": "Ag4SiS4", "space_group": "C2", "property": "elastic stiffness", "method": {"name": "r²SCAN, from the stresses under small strains with the atoms relaxed, at 0 K", "program": "dft", "known_error": "In our tests of r²SCAN on semiconductors and insulators without moments, the bulk modulus was typically 6% from the measured one (167 crystals), and the shear modulus 4%, mostly too high (57)."}, "notes": ["The remaining notes are on the crystal's structure and ground state.", "r²SCAN puts Cu's and Ag's filled d levels too high, so such a compound's gap is typically 0.6 to 1.1 eV too narrow, and can close."], "caution": "Some of these results are doubtful; see the notes after them.", "structure": {"cell": {"a": 11.273, "b": 6.358, "c": 6.04, "beta": 121.05}, "sites": [["Ag", "2a", 0, 0, 0], ["Ag", "2b", 0, 0.4068, 0.5], ["Ag", "4c", 0.1456, 0.0233, 0.6143], ["Si", "2a", 0, 0.5085, 0], ["S", "4c", 0.1264, 0.6902, 0.3415], ["S", "4c", 0.1464, 0.3121, 0.9682]], "relaxed_in": "r²SCAN", "starting_structure": "a calculated one from the Alexandria database"}, "values": {"bulk_modulus_GPa": null, "shear_modulus_GPa": null, "young_modulus_GPa": null, "poisson_ratio": null, "elastically_stable": null, "elastic_constants_GPa": null, "density_g_per_cm3": 5.26}, "ground_state": {"method": "r²SCAN", "program": "dft", "energy_above_hull_meV_per_atom": 87, "magnetic_order": "none"}, "notes_on_the_results": {"notes": ["A strain of about 1% moves atoms by up to 0.44 Å, too far for the stresses to be taken as linear in it, so there are no reliable elastic constants. The crystal is very soft along that motion, or unstable. Atoms of the site Ag1, counting that element's sites in the structure's order, move furthest, one of them roughly along c, under the strain ε₅ = −1.5%, ε₆ = +1.5% (x along a and y in the plane of a and b).", "A linear fit to the stresses all the same gives, in GPa, C₁₁ = 60.7, C₁₂ = 35.2, C₁₃ = 32.7, C₂₂ = 68.8, C₂₃ = 41.0, C₃₃ = 74.9, C₄₄ = −2.5, C₅₅ = 12.9, C₆₆ = −1.0, C₁₅ = 4.3, C₂₅ = −2.2, C₃₅ = 0.8, C₄₆ = −12.3 (atoms relaxed under strains of about 1%, x along a and y in the plane of a and b). By those the crystal would be mechanically unstable, but such a fit can't show that it is. These numbers may be far off, and don't count as results."]}, "run_times": {"this_property": ["r²SCAN relaxation in a fixed cell for the elastic constants, 8 runs (9 atoms, 300 k-points): from 24 s (4 steps) to 71 s (9 steps) on 16 vCPUs (AMD EPYC), summing to 6.0 min."]}}